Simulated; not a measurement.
{"formula": "NaSi3BO8", "space_group": "P-1", "property": "the elastic constants, and the bulk, shear and Young's moduli", "method": {"name": "small strains, starting from the crystal as relaxed in PBE", "program": "our DFT code", "run_in": "PBE", "as_run": ["Our DFT code strained the relaxed crystal, in PBE."], "by_quantity": ["bulk modulus: PBE, Hill's mean"], "in_general": "The cell is strained slightly along each independent direction, its atoms are relaxed, and the elastic constants are read from the stresses, in the ground state's own method and magnetic order. The moduli are Hill's means for a dense polycrystal at 0 K. They say how a perfect crystal gives at first, and nothing of when it yields or breaks. Our DFT code, VASP or ABINIT gives the forces and stresses, and our own scripts fit the constants to them. Outside our DFT code they also relax the atoms, and they correct VASP's stress for its cutoff."}, "notes": ["Our DFT code strained the relaxed crystal, in PBE."], "structure": {"cell": {"a": 6.891, "b": 7.296, "c": 7.54, "alpha": 114.87, "beta": 100.93, "gamma": 106.82}, "sites": [["Na", "2i", 0.1319, 0.2639, 0.2506], ["Si", "2i", 0.2098, 0.8174, 0.1979], ["Si", "2i", 0.3223, 0.808, 0.6019], ["Si", "2i", 0.3561, 0.5558, 0.825], ["B", "2i", 0.223, 0.177, 0.8503], ["O", "2i", 0.0051, 0.1442, 0.8701], ["O", "2i", 0.2091, 0.7095, 0.35], ["O", "2i", 0.2121, 0.9487, 0.7415], ["O", "2i", 0.2344, 0.6567, 0.9839], ["O", "2i", 0.2744, 0.2914, 0.7359], ["O", "2i", 0.2768, 0.5802, 0.6162], ["O", "2i", 0.3815, 0.3038, 0.0693], ["O", "2i", 0.415, 0.0616, 0.325]], "relaxed_in": "PBE", "starting_structure": "a measured one from the Crystallography Open Database"}, "values": {"bulk_modulus_in_GPa": 68, "shear_modulus_in_GPa": 46, "Young's_modulus_in_GPa": 113}, "notes_on_the_results": {"notes": ["Elastic constants in GPa (atoms relaxed under strains of about 1%, x along a and y in the plane of a and b): C₁₁ = 209, C₁₂ = 12.1, C₁₃ = 45.4, C₂₂ = 157, C₂₃ = 39.7, C₃₃ = 107, C₄₄ = 55.6, C₅₅ = 37.3, C₆₆ = 34.7, C₁₄ = 0.0, C₁₅ = 13.8, C₁₆ = 4.6, C₂₄ = −32.4, C₂₅ = 5.1, C₂₆ = −13.3, C₃₄ = −21.7, C₃₅ = 4.0, C₃₆ = 5.7, C₄₅ = −0.1, C₄₆ = 5.5, C₅₆ = −1.5.", "A polycrystal, by Hill's mean: bulk modulus 68.3 GPa, shear modulus 46.0 GPa, Young's modulus 113 GPa, Poisson's ratio 0.22."]}, "run_times": {"this_calculation": ["Our DFT code, PBE relaxation in a fixed cell for the elastic constants, 13 runs (26 atoms, 64 k-points): from 9 s (3 steps) to 72 s (5 steps) on 16 vCPUs, summing to 5.8 min."]}}